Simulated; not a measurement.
{"formula": "Mo2N", "space_group": "I4_1/amd", "property": "lattice thermal conductivity", "of": {"temperature_K": 300}, "method": {"name": "harmonic phonons by finite displacements in r²SCAN", "program": "Our DFT code for the forces and phonopy 4.13 for the interpolation, with our own scripts for the force constants and sums", "known_error": "In our tests of r²SCAN, 11 of 136 crystals with a measured structure had an imaginary mode, and in 7 crystals whose lowest mode was at 20i to 73i cm⁻¹, VASP's lay within 9 cm⁻¹ of it."}, "notes": ["The electrons are smeared by 0.15 eV, which weakens any anomaly that comes from the Fermi surface.", "In a metal an imaginary mode can depend on the functional: in our test on a compound without moments, one of about 70i cm⁻¹ in r²SCAN was a real 75 in PBEsol.", "The k-points can move a metal's low modes far: in our tests a denser mesh raised one by half in one metal, and made a large imaginary one real in another.", "Wavevectors q are in the reciprocal axes of the conventional cell.", "The remaining notes are on the crystal's structure and ground state.", "A real form can lie above another if it is made at high pressure or temperature. DFT can also misrank two forms, as r²SCAN puts rutile above anatase, and hcp Co above bcc."], "caution": "The crystal's structure or ground state is in some doubt; see the notes after the results.", "structure": {"origin_choice": 2, "cell": {"a": 4.256, "c": 7.92}, "sites": [["Mo", "8e", 0, 0.25, 0.1389], ["N", "4a", 0, 0.75, 0.125]], "relaxed_in": "r²SCAN", "starting_structure": "a measured one from the Crystallography Open Database"}, "values": {"conductivity_W_per_m_K": null}, "ground_state": {"method": "r²SCAN", "program": "our DFT code", "energy_above_hull_meV_per_atom": 44, "magnetic_order": "none"}, "notes_on_the_results": {"notes": ["No conductivity was calculated, since the Boltzmann equation needs every phonon to be real.", "There are imaginary modes at 1 of the 4 wavevectors that were calculated. The lowest calculated mode is 56i cm⁻¹ at q = (1/2, 1/2, 0). It has 100% of its kinetic energy on Mo, and moves the atoms mostly perpendicular to c. Mo moves furthest. So the crystal, as calculated, would distort at 0 K, unless zero-point motion prevents it. Heat can make such a structure stable, which harmonic phonons can't show. The interpolation between the waves goes down to 75i cm⁻¹, which may be its own error.", "The remaining notes are on the crystal's structure and ground state.", "Another structure of this formula, one built by analogy with a form of Tc₂N, in space group P6_3/mmc, lies 25 meV per atom below the crystal."]}, "run_times": {"this_property": ["Our DFT code, r²SCAN single point (6 atoms, 1,152 k-points): 9 s on 4 vCPUs (AMD EPYC).", "Our DFT code, r²SCAN single point, 15 runs: from 12 s (6 atoms, 1,152 k-points) to 57 s (12 atoms, 576 k-points) on 16 vCPUs, summing to 7.5 min.", "phonopy, phonon spectrum and thermal properties from given force constants (6 atoms): 3 s on 4 vCPUs (Intel Xeon).", "phonopy, phonon density of states from given force constants (6 atoms): 2 s on 4 vCPUs (Intel Xeon).", "Together these used 2.0 vCPU-hours."]}}